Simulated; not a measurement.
{"material": "amorphous Ge₂₄Te₇₆", "family": "selector and phase-change alloys", "design": {"base": "Te", "second": "Ge", "second_percent": 24, "third": null, "third_percent": 0, "fourth": null, "fourth_percent": 0}, "nominal_atomic_percent": {"Ge": 24.0, "Te": 76.0}, "method": "One cell of this glass, which learned potentials quenched from the melt and DFT then relaxed. One cell's values scatter about the glass's. The melts were cooled under a load, which was chosen to bring six trial glasses near their measured densities. So fast a quench leaves more disorder than a real glass has, and the composition may really crystallise or unmix. VASP then calculated the cells in r²SCAN+rVV10 at one k-point, without spin. A cell counts as relaxed if no force is over 0.15 eV/Å. A learned potential proposes how the ions follow a strain or a field, and directions in which it slides are pinned. That can leave one cell's modulus a fifth too high. The moduli are Voigt's averages, an upper bound. Neighbours are counted within 0.4 Å of the sum of their covalent radii but not across four-membered rings, and their means are over the atoms. The mean bond length averages each kind of bond's median. The formation energy is from the elements' crystals and molecules, whose runs had their own cutoff and k-meshes, with no correction. The electrons' responses are plain r²SCAN's. The spectrum is of independent electrons on a finer mesh, with the empty bands raised by HSE06's shift. Tauc's line is fitted where α is 100,000 to 400,000 per cm. The index is at 1550 nm, from that spectrum alone. The index leaves out the defects' absorption, below the Tauc gap or under 0.25 eV in r²SCAN. A nearly gapless cell's index can be a fifth from the others'.", "check_against_measurements": {"summary": "Against measurements on chalcogenide films and glasses, this method's mean error, and its root-mean-square error in a change, were: density 3% low and 4% (32 cases, and 1 with no value); Young's modulus 14% low and 20% (32 cases); index 7% high and 11% (18 cases); dielectric constant κ 4% high and 24% (8 cases, and 2 with no value); Tauc gap 22% low and 29% (27 cases). Over amorphous materials of all sorts, they were 1% high and 2% for 50 bond lengths, and 1% high and 13% for 53 coordination numbers. Between like materials the Tauc gap did no better than predicting no change. There were too few cases to judge dielectric constant κ. No formation energy or thermal conductivity was compared.", "properties": {"density": {"bar": "met", "least_change_taken_as_resolved": "10%"}, "Young's modulus": {"bar": "missed, with an error in a change of 20%, against a bar of 13% and 44% for predicting no change", "least_change_taken_as_resolved": "22%"}, "refractive index": {"bar": "missed, with an error in a change of 11%, against a bar of 3.5% and 22% for predicting no change", "least_change_taken_as_resolved": "13%"}, "mean bond length": {"bar": "missed, with an error in a change of 2.7% among films, against a bar of 2% and 22% for predicting no change", "least_change_taken_as_resolved": "4%"}, "mean coordination number": {"bar": "missed, with an error in a change of 13% (15% among films), against a bar of 10% and 69% for predicting no change", "least_change_taken_as_resolved": "17%"}}, "failed": {"Tauc gap, between like materials": "an error in a change of 29%, against a bar of 9% and 24% for predicting no change"}}, "atoms_in_the_cell": {"Ge": 24, "Te": 76}, "density_g_per_cm3": 5.281, "youngs_modulus_gpa": 17.555, "mean_coordination": 2.56, "mean_bond_length_angstrom": 2.695, "formation_energy_ev_per_atom": 0.08, "bulk_modulus_gpa": 14.021, "shear_modulus_gpa": 6.797, "failures": [], "structure_from_the_learned_potential": {"cubic_cell_side_angstrom": 15.153, "positions_angstrom": {"Ge": [[7.648, 10.147, 13.856], [9.458, 4.45, 5.238], [3.865, 13.352, 6.627], [0.601, 7.867, 13.515], [3.832, 0.406, 10.144], [5.246, 14.976, 2.935], [11.317, 7.972, 6.063], [10.089, 7.453, 1.907], [11.771, 9.201, 2.734], [13.772, 15.073, 11.873], [12.162, 6.886, 8.137], [0.527, 0.249, 8.126], [7.602, 7.484, 11.615], [13.743, 5.301, 0.246], [4.078, 5.826, 1.516], [4.158, 9.413, 5.684], [11.171, 4.596, 12.694], [10.901, 1.769, 3.963], [7.148, 13.554, 0.247], [3.344, 14.172, 14.542], [3.95, 6.073, 13.211], [2.675, 12.089, 3.4], [12.532, 14.539, 6.546], [7.622, 14.747, 8.436]], "Te": [[7.197, 10.169, 11.321], [5.402, 0.384, 0.215], [7.395, 7.613, 14.355], [6.513, 6.241, 2.644], [1.014, 10.231, 3.942], [2.614, 9.906, 7.724], [11.668, 14.96, 9.005], [5.084, 6.52, 10.952], [11.323, 0.821, 12.214], [13.962, 5.014, 8.273], [1.875, 0.624, 2.445], [0.136, 4.516, 3.463], [10.108, 11.068, 3.611], [0.76, 6.288, 6.754], [4.046, 12.403, 12.777], [6.051, 14.085, 10.401], [7.88, 14.127, 2.645], [1.414, 5.476, 12.769], [14.379, 1.208, 6.057], [3.115, 0.721, 7.627], [2.721, 6.811, 8.704], [7.006, 10.91, 7.616], [12.485, 1.606, 1.879], [10.204, 10.294, 6.689], [13.174, 12.57, 11.371], [10.054, 6.13, 9.48], [5.049, 11.48, 4.34], [8.869, 1.984, 14.792], [9.182, 4.651, 14.371], [7.604, 1.145, 12.45], [10.762, 9.994, 9.569], [6.485, 2.33, 6.551], [1.673, 14.115, 4.693], [6.273, 8.239, 6.585], [8.806, 13.638, 13.393], [2.848, 7.785, 4.163], [12.55, 5.061, 2.519], [11.398, 7.021, 11.829], [5.397, 2.52, 3.525], [10.45, 14.584, 5.001], [2.143, 13.755, 11.056], [13.311, 10.516, 1.06], [13.286, 3.491, 13.65], [11.725, 3.348, 5.906], [1.056, 9.444, 11.508], [5.077, 5.984, 4.992], [5.019, 4.251, 14.655], [1.782, 12.872, 1.027], [6.342, 14.495, 6.13], [5.707, 11.367, 0.12], [13.233, 7.672, 14.332], [15.023, 1.611, 10.259], [2.589, 2.804, 4.14], [13.45, 12.753, 2.673], [7.714, 4.937, 7.113], [1.059, 4.726, 0.788], [13.26, 9.019, 9.116], [1.998, 1.162, 13.884], [9.911, 11.154, 14.517], [0.041, 11.569, 12.988], [14.73, 15.072, 14.354], [0.486, 12.793, 8.177], [1.491, 8.831, 0.593], [9.631, 13.118, 8.835], [4.548, 11.703, 8.909], [13.392, 8.503, 4.667], [13.622, 12.193, 6.348], [8.707, 3.01, 3.194], [8.162, 2.066, 8.811], [4.122, 8.092, 14.995], [9.408, 6.985, 4.511], [8.162, 9.383, 2.499], [10.974, 3.133, 10.573], [2.543, 3.923, 8.852], [11.711, 14.233, 1.053], [4.251, 2.92, 10.836]]}}, "structure_relaxed_by_dft": {"cubic_cell_side_angstrom": 15.322, "positions_angstrom": {"Ge": [[7.731, 10.429, 14.01], [9.567, 4.388, 5.252], [3.95, 13.556, 6.782], [0.133, 8.217, 14.047], [4.241, 0.281, 10.102], [5.12, 15.166, 2.686], [11.863, 7.823, 6.037], [10.209, 7.345, 2.049], [11.944, 9.12, 2.71], [13.657, 0.117, 12.023], [12.749, 6.747, 8.101], [0.613, 0.24, 8.208], [6.937, 7.787, 11.892], [13.725, 5.259, 0.309], [4.158, 5.673, 1.547], [4.201, 9.404, 5.633], [11.376, 4.739, 12.622], [11.083, 1.628, 4.006], [7.199, 13.945, 0.127], [3.346, 14.395, 14.591], [3.548, 6.827, 13.566], [2.78, 12.241, 3.445], [12.769, 14.552, 6.6], [7.83, 14.598, 8.365]], "Te": [[7.606, 10.426, 11.448], [5.375, 0.556, 15.298], [7.228, 7.995, 14.663], [6.609, 6.197, 2.689], [0.927, 10.572, 4.037], [2.68, 9.923, 7.68], [11.829, 14.95, 9.049], [4.279, 8.326, 11.619], [11.163, 1.018, 12.153], [14.331, 4.71, 8.311], [1.828, 0.622, 2.395], [15.227, 4.563, 3.6], [10.359, 11.015, 3.696], [1.098, 5.888, 6.891], [4.079, 12.639, 12.813], [6.316, 13.947, 10.395], [7.913, 14.664, 2.494], [1.1, 5.943, 13.149], [14.57, 1.098, 6.103], [3.283, 0.858, 7.686], [2.893, 6.42, 9.051], [6.996, 10.802, 7.902], [12.565, 1.452, 1.835], [10.776, 10.148, 6.759], [13.37, 12.908, 11.501], [10.511, 6.329, 9.343], [5.122, 11.363, 4.145], [8.539, 2.51, 14.884], [9.276, 5.038, 14.14], [7.869, 1.38, 12.453], [11.766, 10.062, 9.481], [6.578, 2.009, 6.485], [2.138, 14.405, 4.749], [6.296, 8.294, 6.691], [9.001, 13.913, 13.56], [2.921, 7.584, 4.303], [12.573, 4.808, 2.59], [11.631, 7.218, 11.839], [5.253, 2.416, 3.608], [10.713, 14.564, 4.996], [2.344, 14.058, 11.039], [13.364, 10.514, 0.957], [13.395, 3.564, 13.731], [11.843, 3.258, 5.963], [0.271, 9.833, 12.031], [5.204, 5.93, 5.082], [5.013, 4.868, 14.372], [1.982, 13.006, 1.021], [6.498, 14.282, 6.084], [5.783, 11.716, 0.031], [12.922, 7.617, 14.679], [14.997, 1.608, 10.279], [2.485, 2.814, 4.104], [13.697, 12.667, 2.668], [7.573, 4.727, 6.931], [0.9, 4.909, 0.918], [14.122, 8.828, 8.843], [1.881, 1.174, 14.016], [9.897, 11.543, 14.889], [15.235, 12.224, 13.487], [14.722, 0.047, 14.494], [0.475, 12.931, 8.367], [1.004, 9.162, 1.061], [9.879, 13.016, 8.833], [4.525, 11.702, 9.004], [13.768, 8.303, 4.371], [14.061, 12.287, 6.307], [8.856, 2.834, 3.291], [8.429, 1.749, 8.633], [3.719, 8.256, 0.5], [9.677, 6.997, 4.733], [8.445, 9.455, 2.378], [11.145, 3.357, 10.447], [2.557, 4.009, 10.453], [11.822, 14.202, 1.193], [4.882, 2.563, 11.22]]}}, "run_times": ["melt and quench on a learned NEP in LAMMPS, and an anneal on PET-MAD-S 1.6, 6 runs (100 atoms): 872 to 1,096 s each on 4 vCPUs (AMD EPYC).", "r²SCAN+rVV10 relaxation in VASP, 6 runs (100 atoms): 764 to 2,075 s each on 16 vCPUs (AMD EPYC, Intel Xeon).", "r²SCAN response to a field in VASP, 4 runs (100 atoms): 1,755 to 3,800 s each on 16 vCPUs (AMD EPYC, Intel Xeon).", "r²SCAN+rVV10 force constants in VASP, 4 runs (100 atoms): 500 to 889 s each on 16 vCPUs (AMD EPYC, Intel Xeon).", "r²SCAN+rVV10 elastic constants in VASP, 6 runs (100 atoms): 815 to 1,990 s each on 16 vCPUs (AMD EPYC, Intel Xeon).", "HSE06 levels in VASP, 4 runs (100 atoms): 275 to 315 s each on 16 vCPUs (AMD EPYC, Intel Xeon).", "r²SCAN optical spectrum in VASP, 4 runs (100 atoms): 399 to 823 s each on 16 vCPUs (AMD EPYC, Intel Xeon)."]}